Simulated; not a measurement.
{"formula": "Mg4In5Al", "space_group": "P4/m", "property": "orbital make-up of the electronic states", "method": {"name": "r²SCAN, with Löwdin's projections of the states", "program": "our DFT code", "known_error": "In our tests on 61 crystals, our DFT code and VASP agreed within 0.05 eV on a centre and 1 point on a share nine times in ten, but another choice of orbitals often changes a share by 10 to 60% of itself, and typically moves a centre by 0.1 eV, or by 0.3 for an early metal's d and 0.7 for a metal's p."}, "notes": ["Our DFT code projects the states on free atoms' orbitals, made orthogonal by Löwdin's method, and our own script averages over energy, so counts and shares are approximate.", "A shell's centre is the mean energy of the middle 80% of its filled states, over all its element's atoms, and its marks are the means around their 10% and 90% points. Its count includes its share of the bonds, so a formally empty shell has one too.", "Energies are from the Fermi level, and states are counted down to −17 eV. A shell may have gaps between its marks, so its centre is a mean and needn't be a level. Weight in a distant band can pull a mark far out, and the centre too.", "Densities of states are of both spins, and are converged to about 5%, except beside narrow peaks and in dips. Those at the Fermi level are averaged over about 0.1 eV, so beside a steep edge they take in its tail.", "The rest of the states lies in shells that aren't named, such as most elements' outer s, or in no orbital, as between the atoms. Most metals' empty p shells aren't projected on, so their neighbours' counts and shares take in part of that weight.", "These states are calculated without spin–orbit coupling, which would split In 5p."], "values": {"filled_shells": {"In 5s": {"electrons_per_atom": 1.4, "centre_eV": -5.21, "lower_mark_eV": -8.6, "upper_mark_eV": -1.2}, "In 5p": {"electrons_per_atom": 2.4, "centre_eV": -3.28, "lower_mark_eV": -7.3, "upper_mark_eV": -0.6}, "Al 3p": {"electrons_per_atom": 2.7, "centre_eV": -3.06, "lower_mark_eV": -6.7, "upper_mark_eV": -0.6}}, "states_at_the_fermi_level_per_eV_per_atom": 0.38, "mean_states_per_eV_per_atom_in_ranges_from_the_fermi_level": {"−1.5 to 0 eV": 0.37, "−0.3 to 0 eV": 0.39, "0 to 0.3 eV": 0.35, "0 to 1.5 eV": 0.4}, "shares_at_the_fermi_level_percent": {"In 5p": 49, "In 5s": 17, "Al 3p": 10, "the rest": 24}, "states_at_the_fermi_level_per_eV_per_atom_of_its_element": {"In 5s": 0.13, "In 5p": 0.37, "Al 3p": 0.39}}, "structure": {"cell": {"a": 7.158, "c": 4.396}, "sites": [["Mg", "4j", 0.2071, 0.3974, 0], ["In", "1a", 0, 0, 0], ["In", "4k", 0.1141, 0.6877, 0.5], ["Al", "1d", 0.5, 0.5, 0.5]], "relaxed_in": "r²SCAN", "starting_structure": "a calculated one, made by putting other elements into a structure from the Materials Project or the Crystallography Open Database and relaxing it with the learned potential PET-OMat"}, "ground_state": {"method": "r²SCAN", "program": "our DFT code", "energy_above_hull_meV_per_atom": 47, "magnetic_order": "none"}, "notes_on_the_results": {"notes": ["Within 1.5 eV of the Fermi level the density of states, per eV and atom and averaged over about 0.1 eV, is highest (0.45) at +1.20 eV. Within 1.5 eV of the Fermi level it is lowest (0.34) at −0.60 eV."]}, "run_times": {"this_property": ["Our DFT code, r²SCAN single point with density of states (10 atoms, 200 k-points, 1,215-point k-mesh for the density of states): 16 s on 16 vCPUs (AMD EPYC)."]}}